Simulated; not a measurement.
{"formula": "SnGe3O8", "space_group": "Immm", "property": "point defect", "of": {"defect": "Sn on Ge's site", "site": ["Ge", "4f", 0.2527, 0.5, 0]}, "method": {"name": "r²SCAN supercell at one k-point, searched from several starting structures in PBEsol, corrected for its size, and set against HSE06's band edges, with the energies of the states that are stable or nearly so from a larger supercell of 252 atoms", "program": "VASP 6.6.1, with our DFT code for the band edges and the permittivity, and pydefect 0.10.1 for the correction", "known_error": "This sort of defect wasn't checked systematically, but donors' levels deeper than 0.1 eV were 0.4 eV from measured ones on average, and anion vacancies' 0.6 eV; formation energies were 0.5 eV off for Schottky and Frenkel pairs, nearly all in halides, and a like calculation of neutral oxygen vacancies was 0.8 eV off; those tests had no larger supercell."}, "notes": ["O₂ is taken as no richer than at 1000 K and 1 bar, and all else is at 0 K.", "An electron that might trap itself beside it wasn't sought. Only the nearest neighbours are listed, so longer bonds may be left out. An element's sites are numbered in the order in which the structure lists them. HSE06 often makes so wide a gap too narrow, by a few tenths of an eV or, in the widest, by over 2 eV, so levels may lie further from one edge or both than is given, and one just inside the true gap may be missed. The edges' error also passes into the formation energies of charged states, and of those with a shallow or localised carrier.", "The remaining notes are on the crystal's structure and ground state.", "The gap of an oxide of Zn, Cd, In or tetravalent Sn in r²SCAN is often half the real one."], "caution": "Some of these results are doubtful; see the notes after them.", "values": {"host_band_gap_eV": 3.28, "stable_charges": [0], "transition_levels": [], "formation_energy_with_fermi_level_at_valence_band_top_eV": {"0": 0.34}, "formation_energy_with_fermi_level_in_mid_gap_eV": 0.34, "growth_for_these_energies": {"favours_the_defect": "most", "chemical_potentials_from_elements_at_0_K_eV": {"Sn": -0.15, "Ge": 0.0}, "in_equilibrium_with": ["the phases into which the crystal would decompose, in its place", "solid SnO₂ from the Materials Project"]}}, "structure": {"cell": {"a": 5.914, "b": 6.322, "c": 6.424}, "sites": [["Sn", "2a", 0, 0, 0], ["Ge", "2b", 0, 0.5, 0.5], ["Ge", "4f", 0.2527, 0.5, 0], ["O", "4i", 0, 0, 0.3144], ["O", "4j", 0.5, 0, 0.3107], ["O", "8n", 0.2667, 0.1998, 0]], "relaxed_in": "r²SCAN", "starting_structure": "an ordered model of a disordered alloy, made by putting other elements into a structure from the Materials Project or the Crystallography Open Database and relaxing it with the learned potential PET-OMat"}, "ground_state": {"method": "r²SCAN", "program": "our DFT code", "energy_above_hull_meV_per_atom": 42, "magnetic_order": "none"}, "notes_on_the_results": {"notes": ["Charges from +2 to −2 were calculated, in a supercell of 96 atoms whose images lie 10.8 Å apart. There, at one mean-value k-point, away from Γ, VASP relaxed 41 defect structures with PBEsol, and then, with r²SCAN, the best at each charge that the defect held. A relaxation stops, often at its first step in the second functional, once it is predicted to gain under 4 meV more in the first or 8 meV in the second, and that gain is counted. One that runs out of steps may have up to 50 meV left. The size correction (after Kumagai and Oba) uses a static permittivity of 10.8 to 19.6 by axis. Each of two sites of Ge had its own search through the charges. The numbers here are for the site Ge2, on which the defect costs least in r²SCAN, to within 0.1 eV, in mid-gap.", "Aligned by the mean electrostatic potential, HSE06's valence-band top lies 0.92 eV below r²SCAN's, and its conduction-band bottom 0.29 eV above r²SCAN's, whose gap is 2.07 eV with the supercell's settings. These values leave out spin–orbit coupling, which hardly changes the ground state's gap. Unless it is said below, a deep level stays put while those edges move, so its depth changes by that edge's shift.", "With r²SCAN, VASP also relaxed the states that are stable or nearly so in a larger supercell, of 252 atoms whose images lie 14.1 Å apart, and corrected them likewise. That changed their energies by −0.05 eV at +1 with the hole trapped and −0.04 eV at 0. The results include those changes, while the structures and any other state's energy are the first cell's. Counting from the valence-band top, the first cell alone gave (+1/0) at 0.11 eV. Not all of that is settled.", "At a charge of 0, it has 6 O at 2.00 to 2.05 Å, where Ge had 6 O at 1.89 to 1.93 Å. At a charge of +1 the defect has the localised hole. 64% of its orbital is on one O. The O's 2 bonds to Ge, of 1.91 to 1.96 Å, lengthen by between 0.08 and 0.11 Å, and its bond to Sn, of 2.05 Å, lengthens by 0.09 Å.", "These energies put the crystal 42 meV per atom above its competing phases of other formulas, so it is taken as level with them, which narrows the chemical potentials' range or fixes them.", "The levels on the other site are only for information, and are from r²SCAN's energies in the first supercell, counted from HSE06's valence-band top. On Ge1 it costs 0.01 eV more in mid-gap, and has no level in the gap.", "These further numbers aren't settled. The distortion that traps the hole costs 0.83 eV, so that its light would peak at 2.33 eV.", "A hole traps itself beside it by 0.11 eV, and in the perfect crystal by 0.21 eV, so the defect hardly binds it, and the energy and levels at a charge of +1 aren't counted.", "These numbers aren't settled, and are only for information. With the Fermi level at the valence-band top, the formation energy came out at 2.10 eV at a charge of +2 and 0.23 eV at +1. A localised carrier's energy is from an orbital of the distorted cell without it, and moves with its band edge from r²SCAN to HSE06. Counted from the valence-band top, the runs put the level (+1/0) at 0.11 eV."]}, "run_times": {"this_property": ["Our DFT code, r²SCAN single point (12 atoms, 72 k-points): 5 s on 4 vCPUs (Intel Xeon 6975P-C).", "Our DFT code, HSE06 single point (12 atoms, 108 k-points): 17 s on 16 vCPUs (AMD EPYC).", "Our DFT code, r²SCAN single point with band energies (12 atoms, 192 k-points, bands at 4 k-points): 6 s on 4 vCPUs (AMD EPYC 9R45).", "Our DFT code, r²SCAN DFPT Γ-point phonons, permittivity and Born charges with their ground state (12 atoms, 5×5×5 k-mesh, further k-points of its own for the field's response): 95 s on 4 vCPUs (Intel Xeon 6975P-C).", "pydefect, finite-size charge corrections, 50 runs: 2 to 5 s each on 4 vCPUs (AMD EPYC), summing to 2.2 min.", "Its runs, timed or not, include those on the perfect crystal, and any on an element, but not those behind its hull of competing phases."]}}